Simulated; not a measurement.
{"formula": "Sc2TaRu3", "space_group": "Cmmm", "property": "surface energy and work function", "of": {"face": "(1 3 0)", "termination": "half a plane of Ru, with Sc2Ta at 1.59 Å beneath it as cut"}, "method": {"name": "r²SCAN on a slab", "program": "dft", "known_error": "In our r²SCAN tests, work functions were 0.2 eV too low on average and up to 0.7 (37 faces of 16 crystals), and five elements' mean surface energies within 21% of measurement; compounds' are untested."}, "notes": ["The surface stress is rough: in our test on one face of a metal, it went from 0.8 to 1.9 N/m with the mesh and the thickness.", "The cut leaves half of one plane on each side, and a face that ends in a whole plane can have very different values.", "The cut breaks 26.4 Sc–Ru (2.76 to 2.82 Å), 13.2 Ru–Ru (3.11 Å), 13.2 Ta–Ru (2.66 to 2.76 Å), 6.6 Sc–Ta (3.20 Å) and 3.3 Sc–Sc (3.17 Å) bonds per nm², for the two new faces together.", "The slab is bare and stoichiometric. A learned potential (PET-OMat) chose its cut and starting positions, from which r²SCAN relaxed it. A reconstruction may have been missed, and no other thickness was tried.", "The values leave out spin–orbit coupling."], "caution": "The crystal's structure or ground state is in some doubt; see the notes after the results.", "structure": {"cell": {"a": 4.519, "b": 13.48, "c": 3.165}, "sites": [["Sc", "4i", 0, 0.3323, 0], ["Ta", "2a", 0, 0, 0], ["Ru", "2c", 0.5, 0, 0.5], ["Ru", "4j", 0, 0.1588, 0.5]], "relaxed_in": "r²SCAN", "starting_structure": "a calculated one from the Alexandria database", "slab": {"atoms": 60, "thickness_A": 15.9, "surface_cell": {"a": 3.16, "b": 19.12, "gamma": 90.0}}}, "values": {"surface_energy_J_per_m2": 2.61, "work_function_eV": 3.71, "tensile_surface_stress_averaged_over_directions_N_per_m": 0.7, "outer_atoms_move_out_from_slab_middle_A": {"Ru": -0.3}}, "ground_state": {"method": "r²SCAN", "program": "dft", "energy_above_hull_meV_per_atom": 6, "magnetic_order": "none"}, "notes_on_the_results": {"notes": ["Another cut of this face gives 2.48 J/m².", "The remaining notes are on the crystal's structure and ground state.", "The crystal lies 6 meV per atom above another structure of this formula, one built by analogy with a form of Sc₂VRu₃, in space group Cmmm too but with its atoms arranged differently."]}, "run_times": {"this_property": ["The learned potential PET-OMat, first guess at the structure, which DFT may not use (6 atoms): 9 s on 4 vCPUs (Intel Xeon).", "The learned potential PET-OMat, screening and relaxations of candidate slabs, 3 runs (at most 112 atoms): from 41 s (1 face) to 79 s (13 faces) on 16 vCPUs, summing to 3.3 min.", "r²SCAN relaxation in a fixed cell, 6 runs (cell with vacuum): from 11 s (12 atoms, 96 k-points, 4 steps) to 2.4 min (48 atoms, 36 k-points, 6 steps) on 16 vCPUs, summing to 9.7 min.", "r²SCAN single point (12 atoms, 216 k-points, cell with vacuum): 48 s on 4 vCPUs (Intel Xeon).", "r²SCAN single point, 10 runs: from 10 s (6 atoms, 2,160 k-points) to 2.8 min (48 atoms, 72 k-points, cell with vacuum) on 16 vCPUs, summing to 10 min.", "Together these used 6.2 vCPU-hours.", "These runs were for 6 cuts of its faces together."]}}